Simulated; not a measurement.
{"series": "Crystals in C2/m with 2+2+2 Te and 1+2 X in the primitive cell: Hall coefficients", "what_changes": "the element X, and at times its site or the structure's type", "about": "These values are gathered from the members' own records, and the series may have further members that aren't given here. A pair of members is compared in the methods that have both. The methods disagree on it if two put it in opposite orders, each by more than any stated margin, and it's otherwise too close to tell if one is within that margin. Signs are counted likewise. A percentage is null where the mean size is within the margin. Agreement between methods doesn't show that they're right.", "quantities": [{"quantity": "the mean weak-field Hall coefficient at 295 K, for equal mean free paths, in 1e-10 m³/C", "methods_and_checks": ["Plane-wave PAW DFT, on perfect crystals at zero pressure, some of which may really be disordered, or stable only at another pressure or temperature. The main method is r²SCAN. Every method takes the main one's 0 K lattice. The transport is semiclassical, and the scattering isn't calculated: all states are assumed to have equal paths. The mean is a third of the Hall tensor's trace, and is negative for electrons. Our Hall coefficients missed their lab check, which was fixed beforehand for equal paths. In 15 nonmagnetic compounds at room temperature, two of them silicides and none an aluminide, the main method's differed from the measured ones by a median 59%, with one sign wrong, and 5 of 14 elements' signs were wrong too. For equal times the compounds' differed by 57%, with no sign wrong. With the phonons' own scattering they differed by 39%, with no sign wrong, in the 14 that gave a value. Most of the measurements are of films or were read off figures, and three doubtful ones were left out. Other studies of three of our worst misses, which we looked for only afterwards, differ from those used by up to tenfold and lie nearer to ours, so these figures may overstate our errors up to twofold."], "members": [{"member": "NbTe2 (C2/m)", "note": "Dispersion may matter to its structure, and was left out, so any weakly bound layers or chains may lie too far apart. In HSE06 the program warned of a possible lower state, with a gap or unpaired spins, though true metals can get that warning too. None was searched for. In r²SCAN its bands' parts of the mean Hall coefficient for equal paths nearly cancel, so unequal scattering could change even its sign. In r²SCAN its ρλ differs 4.8-fold between directions, so a polycrystal's Hall coefficient can lie far from this mean.", "r²SCAN": 0.59, "PBEsol": 0.24, "LAK": 0.729, "HSE06": 1.21, "r²SCAN with spin–orbit coupling": 5.26}, {"member": "TaTe2 (C2/m)", "note": "Dispersion may matter to its structure, and was left out, so any weakly bound layers or chains may lie too far apart. In HSE06 the program warned of a possible lower state, with a gap or unpaired spins, though true metals can get that warning too. None was searched for. In r²SCAN its bands' parts of the mean Hall coefficient for equal paths nearly cancel, so unequal scattering could change even its sign. In r²SCAN its ρλ differs 4.9-fold between directions, so a polycrystal's Hall coefficient can lie far from this mean.", "r²SCAN": -5.07, "PBEsol": -3.68, "LAK": -6.36, "HSE06": -6.7, "r²SCAN with spin–orbit coupling": 0.205}, {"member": "IrTe2 (C2/m)", "note": "In r²SCAN its ρλ differs 3-fold between directions, so a polycrystal's Hall coefficient can lie far from this mean.", "r²SCAN": -3.42, "PBEsol": -3.75, "LAK": -2.56, "HSE06": -0.339, "r²SCAN with spin–orbit coupling": -4.17}], "agreement": {"margin": 0.05, "all methods": {"on_each_member's_sign": {"agree": 2, "disagree": 1}, "on_each_pair's_order": {"agree": 2, "disagree": 1}}, "PBEsol against r²SCAN": {"on_each_member's_sign": {"agree": 3, "disagree": 0}, "on_each_pair's_order": {"agree": 2, "disagree": 1}, "mean_difference": 0.237, "mean_absolute_difference_as_percent_of_the_mean_size": 22.8, "mean_absolute_difference_in_changes_between_members_as_percent_of_their_mean_size": 30.7}, "LAK against r²SCAN": {"on_each_member's_sign": {"agree": 3, "disagree": 0}, "on_each_pair's_order": {"agree": 3, "disagree": 0}, "mean_difference": -0.097, "mean_absolute_difference_as_percent_of_the_mean_size": 25.2, "mean_absolute_difference_in_changes_between_members_as_percent_of_their_mean_size": 38.0}, "HSE06 against r²SCAN": {"on_each_member's_sign": {"agree": 3, "disagree": 0}, "on_each_pair's_order": {"agree": 3, "disagree": 0}, "mean_difference": 0.69, "mean_absolute_difference_as_percent_of_the_mean_size": 58.7, "mean_absolute_difference_in_changes_between_members_as_percent_of_their_mean_size": 83.2}, "r²SCAN with spin–orbit coupling against r²SCAN": {"on_each_member's_sign": {"agree": 2, "disagree": 1}, "on_each_pair's_order": {"agree": 2, "disagree": 1}, "mean_difference": 3.06, "mean_absolute_difference_as_percent_of_the_mean_size": 117.8, "mean_absolute_difference_in_changes_between_members_as_percent_of_their_mean_size": 106.4}}}, {"quantity": "the mean weak-field Hall coefficient at 295 K, for equal relaxation times, in 1e-10 m³/C", "methods_and_checks": ["Plane-wave PAW DFT, on perfect crystals at zero pressure, some of which may really be disordered, or stable only at another pressure or temperature. The main method is r²SCAN. Every method takes the main one's 0 K lattice. The transport is semiclassical, and the scattering isn't calculated: all states are assumed to have equal times. The mean is a third of the Hall tensor's trace, and is negative for electrons. Our Hall coefficients missed their lab check, which was fixed beforehand for equal paths. In 15 nonmagnetic compounds at room temperature, two of them silicides and none an aluminide, the main method's differed from the measured ones by a median 59%, with one sign wrong, and 5 of 14 elements' signs were wrong too. For equal times the compounds' differed by 57%, with no sign wrong. With the phonons' own scattering they differed by 39%, with no sign wrong, in the 14 that gave a value. Most of the measurements are of films or were read off figures, and three doubtful ones were left out. Other studies of three of our worst misses, which we looked for only afterwards, differ from those used by up to tenfold and lie nearer to ours, so these figures may overstate our errors up to twofold."], "members": [{"member": "NbTe2 (C2/m)", "note": "Dispersion may matter to its structure, and was left out, so any weakly bound layers or chains may lie too far apart. In HSE06 the program warned of a possible lower state, with a gap or unpaired spins, though true metals can get that warning too. None was searched for. In r²SCAN its bands' parts of the mean Hall coefficient for equal paths nearly cancel, so unequal scattering could change even its sign. In r²SCAN its ρλ differs 4.8-fold between directions, so a polycrystal's Hall coefficient can lie far from this mean.", "r²SCAN": 4.16, "PBEsol": 4.32, "LAK": 4.18, "HSE06": 3.75, "r²SCAN with spin–orbit coupling": 10.4}, {"member": "TaTe2 (C2/m)", "note": "Dispersion may matter to its structure, and was left out, so any weakly bound layers or chains may lie too far apart. In HSE06 the program warned of a possible lower state, with a gap or unpaired spins, though true metals can get that warning too. None was searched for. In r²SCAN its bands' parts of the mean Hall coefficient for equal paths nearly cancel, so unequal scattering could change even its sign. In r²SCAN its ρλ differs 4.9-fold between directions, so a polycrystal's Hall coefficient can lie far from this mean.", "r²SCAN": -2.7, "PBEsol": -3.09, "LAK": -2.7, "HSE06": -1.52, "r²SCAN with spin–orbit coupling": 6.03}, {"member": "IrTe2 (C2/m)", "note": "In r²SCAN its ρλ differs 3-fold between directions, so a polycrystal's Hall coefficient can lie far from this mean.", "r²SCAN": -1.82, "PBEsol": -3.05, "LAK": -1.08, "HSE06": 1.31, "r²SCAN with spin–orbit coupling": -2.92}], "agreement": {"margin": 0.05, "all methods": {"on_each_member's_sign": {"agree": 1, "disagree": 2}, "on_each_pair's_order": {"agree": 2, "disagree": 1}}, "PBEsol against r²SCAN": {"on_each_member's_sign": {"agree": 3, "disagree": 0}, "on_each_pair's_order": {"agree": 2, "disagree": 0, "too_close_to_tell": 1}, "mean_difference": -0.487, "mean_absolute_difference_as_percent_of_the_mean_size": 20.5, "mean_absolute_difference_in_changes_between_members_as_percent_of_their_mean_size": 20.3}, "LAK against r²SCAN": {"on_each_member's_sign": {"agree": 3, "disagree": 0}, "on_each_pair's_order": {"agree": 3, "disagree": 0}, "mean_difference": 0.253, "mean_absolute_difference_as_percent_of_the_mean_size": 8.8, "mean_absolute_difference_in_changes_between_members_as_percent_of_their_mean_size": 10.8}, "HSE06 against r²SCAN": {"on_each_member's_sign": {"agree": 2, "disagree": 1}, "on_each_pair's_order": {"agree": 3, "disagree": 0}, "mean_difference": 1.3, "mean_absolute_difference_as_percent_of_the_mean_size": 54.4, "mean_absolute_difference_in_changes_between_members_as_percent_of_their_mean_size": 51.6}, "r²SCAN with spin–orbit coupling against r²SCAN": {"on_each_member's_sign": {"agree": 2, "disagree": 1}, "on_each_pair's_order": {"agree": 2, "disagree": 1}, "mean_difference": 4.62, "mean_absolute_difference_as_percent_of_the_mean_size": 185.1, "mean_absolute_difference_in_changes_between_members_as_percent_of_their_mean_size": 143.3}}}, {"quantity": "the transverse magnetoresistance at 295 K, in 10 T and for a path of 10 nm, in %", "methods_and_checks": ["Plane-wave PAW DFT, on perfect crystals at zero pressure, some of which may really be disordered, or stable only at another pressure or temperature. The main method is r²SCAN. Every method takes the main one's 0 K lattice. The transport is semiclassical, and the scattering isn't calculated: all states are assumed to have equal paths. It's a mean over three axes at right angles, and has no lab check."], "members": [{"member": "NbTe2 (C2/m)", "note": "Dispersion may matter to its structure, and was left out, so any weakly bound layers or chains may lie too far apart. In HSE06 the program warned of a possible lower state, with a gap or unpaired spins, though true metals can get that warning too. None was searched for.", "r²SCAN": 3.4, "PBEsol": 3.6, "LAK": 3.2, "HSE06": 3.1, "r²SCAN with spin–orbit coupling": 2.8}, {"member": "TaTe2 (C2/m)", "note": "Dispersion may matter to its structure, and was left out, so any weakly bound layers or chains may lie too far apart. In HSE06 the program warned of a possible lower state, with a gap or unpaired spins, though true metals can get that warning too. None was searched for.", "r²SCAN": 3.4, "PBEsol": 3.5, "LAK": 3.3, "HSE06": 3.2, "r²SCAN with spin–orbit coupling": 2.8}, {"member": "IrTe2 (C2/m)", "r²SCAN": 0.91, "PBEsol": 1.1, "LAK": 0.86, "HSE06": 0.78, "r²SCAN with spin–orbit coupling": 0.87}], "agreement": {"margin": 0.01, "all methods": {"on_each_member's_sign": {"agree": 3, "disagree": 0}, "on_each_pair's_order": {"agree": 2, "disagree": 1}}, "PBEsol against r²SCAN": {"on_each_member's_sign": {"agree": 3, "disagree": 0}, "on_each_pair's_order": {"agree": 2, "disagree": 0, "too_close_to_tell": 1}, "mean_difference": 0.163, "mean_absolute_difference_as_percent_of_the_mean_size": 6.4, "mean_absolute_difference_in_changes_between_members_as_percent_of_their_mean_size": 4.0}, "LAK against r²SCAN": {"on_each_member's_sign": {"agree": 3, "disagree": 0}, "on_each_pair's_order": {"agree": 2, "disagree": 0, "too_close_to_tell": 1}, "mean_difference": -0.117, "mean_absolute_difference_as_percent_of_the_mean_size": 4.5, "mean_absolute_difference_in_changes_between_members_as_percent_of_their_mean_size": 6.0}, "HSE06 against r²SCAN": {"on_each_member's_sign": {"agree": 3, "disagree": 0}, "on_each_pair's_order": {"agree": 2, "disagree": 0, "too_close_to_tell": 1}, "mean_difference": -0.21, "mean_absolute_difference_as_percent_of_the_mean_size": 8.2, "mean_absolute_difference_in_changes_between_members_as_percent_of_their_mean_size": 6.8}, "r²SCAN with spin–orbit coupling against r²SCAN": {"on_each_member's_sign": {"agree": 3, "disagree": 0}, "on_each_pair's_order": {"agree": 2, "disagree": 0, "too_close_to_tell": 1}, "mean_difference": -0.413, "mean_absolute_difference_as_percent_of_the_mean_size": 16.1, "mean_absolute_difference_in_changes_between_members_as_percent_of_their_mean_size": 22.5}}}]}